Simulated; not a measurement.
{"formula": "ScTiCo2", "space_group": "P4/mmm", "property": "electric field gradients and quadrupole couplings", "method": {"name": "r²SCAN", "program": "dft", "known_error": "In our tests on 74 crystals, none a known magnet or with a U, 83 quadrupole couplings lay typically 10% from the measured ones, but small ones can be far off, and in four salts with nearly degenerate d orbitals Fe's Mössbauer splittings were mostly 1.6 to 3 times too large."}, "notes": ["The gradients are for atoms at rest. Vzz is the tensor's principal value of largest size. A coupling is the size of eQVzz/h, for the isotope's tabulated quadrupole moment Q (Stone, IAEA, INDC(NDS)-0833, 2021).", "The gradients are those of the magnetic state, whose order, uneven filling of the orbitals or slight distortion can give a site a gradient or an asymmetry that the structure's symmetry forbids. Where it makes a site's atoms differ, the largest is given. An NQR line leaves out the hyperfine field of that order, which would split it.", "The remaining notes are on the crystal's structure and ground state.", "r²SCAN puts the magnetic metals Cr, Fe and Co too low in energy beside many of their compounds, so one that has been made can seem unstable, most of all where that element is among its competing phases.", "r²SCAN can give a metal moments that are too large, or that the real one lacks, and can choose the wrong order."], "caution": "Some of these results are doubtful; see the notes after them.", "structure": {"cell": {"a": 4.335, "c": 3.052}, "sites": [["Sc", "1a", 0, 0, 0], ["Ti", "1c", 0.5, 0.5, 0], ["Co", "2e", 0, 0.5, 0.5]], "relaxed_in": "r²SCAN", "starting_structure": "a calculated one from the Alexandria database"}, "values": {"sites": {"Sc": {"Vzz_1e21_V_per_m2": 1.09, "asymmetry": 0.0, "Vzz_axis": "along c", "isotope": "45Sc", "quadrupole_coupling_size_MHz": 5.81, "highest_NQR_line_MHz": 1.25}, "Ti": {"Vzz_1e21_V_per_m2": -0.74, "asymmetry": 0.0, "isotope": "49Ti", "quadrupole_coupling_size_MHz": 4.43, "highest_NQR_line_MHz": 0.95}, "Co": {"Vzz_1e21_V_per_m2": 0.26, "asymmetry": 0.93, "isotope": "59Co", "quadrupole_coupling_size_MHz": 2.65, "highest_NQR_line_MHz": 0.516}}}, "ground_state": {"method": "r²SCAN", "program": "dft", "energy_above_hull_meV_per_atom": 33, "magnetic_order": "ferrimagnetic"}, "notes_on_the_results": {"notes": ["At Ti and Co, a coarser mesh of k-points may change the gradient by up to a quarter, or by 0.04 × 10²¹ V/m² where it is small.", "Where the asymmetry is near 1, Vzz's sign and axis say little.", "The remaining notes are on the crystal's structure and ground state.", "The crystal lies 33 meV per atom above another structure of this formula, one from OQMD in space group P4/mmm too but with its atoms arranged differently."]}, "run_times": {"this_property": ["r²SCAN single point with electric field gradients, 2 runs (4 atoms, spin-polarised): 48 s (6,800 k-points) and 69 s (16,848 k-points) on 16 vCPUs."]}}